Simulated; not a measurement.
{"formula": "Tl3Ca2SbO6", "space_group": "C2/m", "property": "Mössbauer parameters", "of": {"nucleus": "121Sb"}, "method": {"name": "r²SCAN", "program": "dft", "known_error": "In our tests its isomer shifts missed 16 measured ones by 0.5 mm/s on average, and its quadrupole couplings missed 83 measured ones of various elements, three of them Sb's, by 10% in the median."}, "notes": ["The parameters are for atoms at rest. Velocities are for the γ ray of 37.13 keV. The coupling is eQVzz, for the ground level's tabulated quadrupole moment Q of −543 mb (Stone, IAEA, INDC(NDS)-0833, 2021).", "The isomer shift is against InSb, from the density at the nucleus by a straight line that is fitted to the measured shifts of 16 sites. In our tests that line put InSb itself at +0.47 mm/s, and not at zero. How well it ranks similar crystals hasn't been tested.", "Spin–orbit coupling is left out, which can move the gradients at and beside Tl and Sb. In our tests it moved some heavy elements' by next to nothing, and Bi's in Bi₂Se₃ by over half.", "The remaining notes are on the crystal's structure and ground state.", "The gap in r²SCAN is typically 20 to 30% too narrow, by our tests.", "With spin–orbit coupling a gap in r²SCAN is usually too narrow, so it needn't be nearer the real one than the gap without."], "structure": {"cell": {"a": 5.921, "b": 10.241, "c": 6.625, "beta": 106.06}, "sites": [["Tl", "2a", 0, 0, 0], ["Tl", "4g", 0, 0.3327, 0], ["Ca", "4h", 0, 0.1674, 0.5], ["Sb", "2d", 0, 0.5, 0.5], ["O", "4i", 0.2743, 0, 0.6873], ["O", "8j", 0.2001, 0.3577, 0.6666]], "relaxed_in": "r²SCAN", "starting_structure": "a calculated one from the Alexandria database"}, "values": {"sites": {"Sb": {"isomer_shift_mm_per_s": 7.33, "quadrupole_coupling_mm_per_s": -3.12, "Vzz_1e21_V_per_m2": 7.12, "asymmetry": 0.42, "Vzz_axis": "at 83° to its shortest bond (to O)"}}}, "ground_state": {"method": "r²SCAN", "program": "dft", "energy_above_hull_meV_per_atom": 55, "magnetic_order": "none"}, "notes_on_the_results": {"notes": ["By Löwdin's projections, Sb's valence shell holds 1.01 s and 1.80 p electrons, of which the p orbital along the axis of Vzz holds 0.60 electrons, and the two across it 0.60 each on average. These counts move charge from anions to cations, so they compare only between sites with like neighbours, and to about 0.03 electron. In our tests an imbalance of under 0.2 electron followed the gradient poorly. In a few test crystals an s electron was worth about −19 mm/s of shift, and a p electron +1."]}, "run_times": {"this_property": ["r²SCAN single point with electric field gradients (12 atoms, 192 k-points): 25 s on 4 vCPUs (Intel Xeon).", "r²SCAN single point (12 atoms, 192 k-points): 39 s on 4 vCPUs (Intel Xeon).", "Together these used 4.3 vCPU-minutes."]}}